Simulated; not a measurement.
{"molecule": "GeI3", "what": "The cross section and rate for the ionisation of triiodogermyl radical by electrons, with its polarisability, in the gas", "formula": "GeI3", "about": "Each species is calculated as one molecule in vacuum, in its lowest form found. Molecules are chosen to fill series, and some have never been made.", "series": ["The ions of MI3, in the gas", "The ions of GeI2X, in the gas", "The ions of GeX3, in the gas", "The ions of GeH₃₋ₙIₙ, in the gas", "The ions of GeMe₃₋ₙIₙ, in the gas", "The ions of GeF₃₋ₙIₙ, in the gas", "The ions of GeCl₃₋ₙIₙ, in the gas", "The ions of GeBr₃₋ₙIₙ, in the gas", "The ions of GeIₙ, in the gas"], "method": {"structure": "The lowest form found of the neutral, a doublet, from starts that the learned potential OrbMol-v2 proposed. It was relaxed in ωB97X-D3(BJ), in PySCF.", "cross_section": "The binary-encounter-Bethe (BEB) model of Kim and Rudd (Phys. Rev. A 50, 3954), a formula with no fitted constant, on the binding and kinetic energies of Hartree–Fock orbitals from PySCF 2.15.1. Those are in def2-TZVP. The level with the largest share (90%) of the orbital that ωB97X-D3(BJ)'s ion lacks is moved to ωB97M-V's vertical ionisation energy, as is any that lies above that, and the others keep Hartree–Fock's energies, which are often too deep. The rates depend strongly on those levels, so they're rougher than the peak. It's the total over all the ions that a collision gives, but leaves out excitation followed by autoionisation. Orbitals of like energies are listed together. Atoms beyond Ne have that basis uncontracted, and SBKJC core potentials, after Huo and Kim (Chem. Phys. Lett. 319, 576). Ionisation from those cores is left out.", "on_G₀W₀'s_levels": "The same sum, on ωB97X-D3(BJ)'s orbitals in that basis, with their binding energies from PySCF's G₀W₀ (density-fitted, by analytic continuation), and with no level moved. Each estimates a band of the photoelectron spectrum, without spin–orbit coupling, though beyond about 20 eV a real band often breaks up into satellites. Levels that DFT puts deeper than 40 eV only keep DFT's energies, and are marked so. A level's make-up is Löwdin's, in the free atoms' orbitals. Each spin has levels of its own, which only roughly stand for the ion's multiplets.", "dipole_and_polarisability": "ωB97M-V without its VV10 term, in PySCF, with all electrons in x2c-TZVPPall and diffuse functions. The polarisability is the electronic part alone, from the dipole in small static fields."}, "checks_against_measurements": ["On 13 measured peak cross sections of main-group molecules (etchants, CO2 and halides of Si, Ga, Ge and Sn), BEB on Hartree–Fock's levels is off by a mean of 1.54 Å² (20.6%), and it misses the limits that were set beforehand (20% in values, 50% in their differences, and 85% of those with the right sign). Its mean signed error is -9.8%, and its largest is 3.71 Å². Its differences between related molecules are 38% off, and 10 of the 11 that are clearly not zero have the right sign. On those 13, BEB on G₀W₀'s levels is off by 22.7%, and misses the limits too. On 7 more (alcohols, oxides of nitrogen and C2H2), which are too few to judge, the two are off by 12.5% and 20.6%, or 16.1% and 19.5% with a rough value for SiMe4.", "The rates, and the cross sections away from the peak, aren't checked.", "On 240 measured photoelectron bands up to 20 eV, of 50 small closed-shell molecules with no metal (matched in order), G₀W₀ is off by a mean of 0.24 eV (1.6%) and at most 1.0 eV, which passes the limit of 3% that was set beforehand. On 58 measured first bands of closed shells, many with heavy atoms, G₀W₀ is off by a mean of 0.15 eV (1.3%) and at most 0.5 eV, which passes the limit of 3% that was set beforehand. Radicals' aren't checked.", "On 16 measured polarisabilities (of hydrides, halides, three metallocenes and OsO4), ωB97M-V is off by a mean of 0.31 Å³ (3.6%), which passes the limit of 6% that was set beforehand, as do its trends. It had no case like this one, so this counts as unchecked."], "vertical_ionisation_energy_eV": {"ωB97M-V": 8.32, "PBE0-D3(BJ)": 8.23, "r²SCAN-D4": 8.22, "B2GP-PLYP-D3(BJ)": 8.14, "CCSD(T)": 8.15}, "Hartree–Fock_orbitals_[binding_eV,kinetic_eV,electrons]": [[9.1, 14.9, 1, "moved to the ionisation energy"], [10.1, 14.1, 2], [10.4, 13.7, 4], [10.7, 13.0, 2], [11.0, 12.7, 2], [11.4, 11.2, 1], [12.2, 10.9, 1], [12.5, 12.4, 2], [13.0, 12.7, 2], [17.3, 11.3, 1], [18.5, 11.0, 1], [24.5, 10.3, 4], [25.8, 8.3, 2]], "BEB_cross_section_Å²": {"10 eV": 0.266, "12 eV": 1.96, "15 eV": 5.74, "20 eV": 10.7, "30 eV": 15.9, "50 eV": 18.7, "70 eV": 18.3, "100 eV": 16.6, "200 eV": 11.9, "500 eV": 6.46, "1000 eV": 3.79}, "its_peak": {"eV": 54, "Å²": 18.7}, "BEB_rate_coefficient_for_Maxwellian_electrons_m³_per_s": {"kT = 2 eV": {"value": 9.9e-16, "with_the_methods'_highest_and_lowest_ionisation_energies": [9.9e-16, 1e-15]}, "kT = 3 eV": {"value": 7.1e-15, "with_the_methods'_highest_and_lowest_ionisation_energies": [7.1e-15, 7.2e-15]}, "kT = 5 eV": {"value": 3.9e-14, "with_the_methods'_highest_and_lowest_ionisation_energies": [3.9e-14, 4e-14]}, "kT = 10 eV": {"value": 1.7e-13, "with_the_methods'_highest_and_lowest_ionisation_energies": [1.7e-13, 1.7e-13]}}, "on_G₀W₀'s_levels": {"G₀W₀_levels_[binding_eV,kinetic_eV,electrons,make-up]": [[8.5, 15.2, 1, "59% I 5p, 24% Ge 4p"], [9.7, 14.3, 2, "100% I 5p"], [9.9, 13.9, 4, "99% I 5p"], [10.2, 13.1, 2, "98% I 5p"], [10.5, 12.9, 2, "99% I 5p"], [11.0, 11.2, 1, "80% I 5p"], [11.4, 11.0, 1, "68% I 5p, 28% Ge 4p"], [11.9, 12.5, 2, "69% I 5p, 24% Ge 4p"], [12.3, 12.8, 2, "70% I 5p, 23% Ge 4p"], [16.1, 11.4, 1, "40% Ge 4s, 35% I 5p"], [16.6, 11.3, 1, "45% Ge 4s, 29% I 5p"], [21.3, 10.6, 4, "88% I 5s"], [22.2, 8.4, 2, "72% I 5s, 22% Ge 4s"]], "BEB_cross_section_Å²": {"10 eV": 0.32, "12 eV": 2.64, "15 eV": 6.9, "20 eV": 12.2, "30 eV": 17.9, "50 eV": 20.6, "70 eV": 20.0, "100 eV": 18.0, "200 eV": 12.8, "500 eV": 6.93, "1000 eV": 4.06}, "its_peak": {"eV": 52, "Å²": 20.6}, "BEB_rate_coefficient_for_Maxwellian_electrons_m³_per_s": {"kT = 2 eV": 1.2e-15, "kT = 3 eV": 8.6e-15, "kT = 5 eV": 4.6e-14, "kT = 10 eV": 1.9e-13}, "agreement": "Its first level, at 8.53 eV, is within 1% of ωB97M-V's vertical ionisation energy without its spin–orbit shift. Its peak is 10% above that on Hartree–Fock's levels, and its rate at kT = 3 eV is 21% above theirs."}, "in_ωB97M-V": {"dipole_moment_D": 0.57, "mean_polarisability_Å³": 21.8}, "atoms_in_ωB97X-D3(BJ)_Å": "Ge 0.000 0.000 0.000; I 2.044 1.223 0.726; I -1.210 1.350 -1.707; I 0.655 -2.189 -0.989", "run_times": ["ωB97X-D3(BJ) relaxations of a neutral species, with its vibrations, and its single points in four functionals and with spin–orbit coupling, and its ions at that structure, its Hartree–Fock orbitals and its dipole in small fields, in PySCF (4 atoms): 575 s on 8 vCPUs (AMD EPYC).", "ωB97X-D3(BJ) single points of a neutral and its cation, with the neutral's Hartree–Fock orbitals and G0W0 levels, in PySCF (4 atoms): 106 s on 8 vCPUs (Intel Xeon)."]}